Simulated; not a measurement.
{"formula": "Ba5MnN5", "space_group": "C2/m", "property": "magnetic ordering temperature, exchange couplings and magnons", "method": {"name": "r²SCAN fit to collinear orders' energies, with a classical Monte Carlo", "program": "The DFT code and UppASD 6.0.2", "known_error": "On insulators in our tests, it came within a quarter of the measured ordering temperature for 8 of 17, and was mostly too high."}, "notes": ["The couplings are from the energies of collinear orders, with the relaxed crystal held. 13 runs were made, in cells of up to 44 atoms. The k-meshes have 20 to 45 points.", "The Curie–Weiss temperature is much rougher than an ordering temperature, and can have the wrong sign where couplings compete.", "With the same couplings, quantum spins S would have mean-field and Curie–Weiss temperatures (S + 1)/S times as large as these classical ones.", "For Cr, Mn, Fe and Ni, r²SCAN's couplings are about 1.2 to 2.2 times too strong (judging by Alaei et al., arXiv:2504.15764). Classical spins order too low, which partly hides that in the temperature.", "The remaining notes are on the crystal's structure and ground state.", "r²SCAN can choose the wrong magnetic order, or give one to a crystal that really has none."], "caution": "Some of these results are doubtful; see the notes after them.", "values": {"neel_temperature_K": null}, "structure": {"cell": {"a": 10.51, "b": 11.713, "c": 9.437, "beta": 111.1}, "sites": [["Ba", "4i", 0.0757, 0, 0.2026], ["Ba", "4i", 0.3345, 0, 0.0086], ["Ba", "4i", 0.3875, 0, 0.6145], ["Ba", "8j", 0.1724, 0.2645, 0.7584], ["Mn", "4g", 0, 0.2428, 0], ["N", "4i", 0.3508, 0, 0.3113], ["N", "8j", 0.0602, 0.3264, 0.1606], ["N", "8j", 0.1293, 0.153, 0.9935]], "relaxed_in": "r²SCAN", "starting_structure": "a guess, made by putting other elements into another crystal's structure, and relaxing or resizing it with learned potentials"}, "ground_state": {"method": "r²SCAN", "program": "dft", "energy_above_hull_meV_per_atom": 0, "magnetic_order": "antiferromagnetic"}, "notes_on_the_results": {"notes": ["The fit is too poor for any of the figures below to be given as a value. Such a misfit comes from couplings of more than two spins, from orbitals that are filled differently in different orders, or from longer couplings than could be fitted.", "They are fitted to E = −Σ J e·e over pairs of unit vectors, so a positive J favours parallel spins. There are 5 couplings, out to 9.0 Å, which take in those of longer bonds. Of the couplings, 4 are too small to tell from none, and taken as none. The fit misses the energies by 8.2 meV per spin, where those energies span 24 meV per spin. The spins are Mn 1.0 μB, by the orders' net moments.", "The chief couplings in meV, each with the first atom's number of such neighbours and how their spins lie: Mn–Mn −6.52 (1 at 6.02 Å, opposed).", "All of one atom's couplings add up to: Mn +6.52 meV. In such a sum each counts as positive where it favours this order. In the model, parallel spins lie 6.5 meV per spin above this order, with the structure held.", "In the model this order is stable against every small turn, so no spiral, canting or other order lies lower.", "In a classical Monte Carlo (UppASD) it is disordered even at a twenty-fifth of the 25 K of mean field, so no ordering temperature or magnons are given. Its couplings of over a twentieth of the strongest join the spins only into small groups. The Curie–Weiss temperature is −25 K for these classical spins.", "The remaining notes are on the crystal's structure and ground state.", "Calculated moments can open a gap as narrow as this crystal's in one that is really a metal, as r²SCAN's do in TaSe₂, though a real gap may also be wider."]}, "run_times": {"this_property": ["r²SCAN single point, 13 runs (spin-polarised): from 15 s (44 atoms, 20 k-points) to 86 s (22 atoms, 45 k-points) on 16 vCPUs, summing to 8.3 min.", "UppASD, classical Heisenberg Monte Carlo temperature scan with the model's ground state and spin waves (4 spins and 2 couplings per cell, supercells of some thousands of spins): 6 s on 16 vCPUs (AMD EPYC).", "Together these used 2.2 vCPU-hours."]}}